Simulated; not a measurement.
{"formula": "Mg2MoO4", "space_group": "P4_122", "property": "lattice thermal conductivity", "of": {"temperature_K": 300}, "method": {"name": "the phonons' Boltzmann equation with three-phonon, four-phonon and isotope scattering but none by spins, and wave-like tunnelling between branches, on forces from r²SCAN+U", "program": "The DFT code, phono3py 4.13 and FourPhonon 1.3, with our own scripts for the force constants", "known_error": "In our test of r²SCAN near 300 K on 44 crystals that are bonded in three dimensions, it lay typically 13% above single crystals' measured values and 50% above polycrystals', and one in ten was off by a factor of 2. None of those was a metal or a magnet, or held hydrogen."}, "notes": ["The crystal is taken as perfectly ordered, and any mixing of its elements on one kind of site, as in a solid solution, would usually lower the conductivity, and greatly if their masses differ widely.", "The conductivity is a mean over directions, for the perfect lattice as it is at 0 K, whether or not that survives to this temperature.", "The force constants were fitted to the forces in 26 randomly displaced supercells, with Born charges found by perturbation theory with PBEsol+U, on the crystal as relaxed in that, with a U of 4.38 eV on Mo.", "The forces are those of the antiferromagnetic state that was calculated, at 0 K. Heat that the spins carry is left out, and so is their scattering of phonons. That scattering would lower the lattice's part, above all where the spins are disordered. In our test at 300 K, MnF₂, MnO and MnTe, and NiO and Fe₂O₃ with a U, came out at 0.7 to 1.4 times their measured conductivities, but Cr₂O₃ at 3.4 times.", "The strongest bonds set the cubic forces' share, which says little of a loosely held atom.", "The carriers' medians are weighted by the heat that each mode carries, and that of the free path needn't be the product of the other two. These medians follow whichever modes still carry the heat, so more scattering can raise them.", "Branches are counted from the lowest at each wavevector.", "The phonons' mesh has 245 wavevectors, and a listed mode's share of the heat is that of all its equivalent wavevectors together. The modes nearest Γ also stand for the longer waves that the mesh misses, so their shares, and those of the lowest frequencies, depend on the mesh.", "Tunnelling between branches is in the conductivity, and is left out of the shares of the heat and of the medians.", "The grains' walls are taken to scatter every phonon. The values by axis within one grain have the bulk crystal's tunnelling.", "An element's sites are numbered in the order in which the structure lists them.", "The heat capacity and the diffusivity too are the vibrations' alone.", "Wavevectors q are in the reciprocal axes of the conventional cell.", "The remaining notes are on the crystal's structure and ground state.", "The gap in r²SCAN+U may be too narrow, but a U on Mo or W can also open a gap in a crystal that is really a metal.", "r²SCAN+U can choose the wrong magnetic order, or give one to a crystal that really has none."], "caution": "The crystal's structure or ground state is in some doubt; see the notes after the results.", "values": {"conductivity_W_per_m_K": 15, "conductivity_by_axis_W_per_m_K": {"a": 15, "b": 15, "c": 14}, "isotopically_pure_conductivity_W_per_m_K": 15, "conductivity_in_100_nm_grains_W_per_m_K": 7.6, "conductivity_by_axis_within_one_100_nm_grain_W_per_m_K": {"a": 7.7, "b": 7.7, "c": 7.4}, "frequency_below_which_heat_is_carried_in_100_nm_grains_cm-1": {"50%": 94, "90%": 225}, "percent_of_heat_by_the_lowest_three_branches_in_100_nm_grains": 66, "lattice_thermal_diffusivity_mm2_per_s": 5.4, "isochoric_heat_capacity_MJ_per_m3_K": 2.73, "heat_carriers": {"median_free_path_nm": 96, "median_speed_km_per_s": 3.7, "median_lifetime_ps": 22, "percent_of_heat_capacity_that_carries_half_the_heat": 0.72}, "frequency_below_which_heat_is_carried_cm-1": {"50%": 77, "90%": 146}, "percent_of_heat_by_frequency_cm-1": {"0 to 50": 20, "50 to 75": 29, "75 to 100": 26, "100 to 125": 12, "125 to 150": 3, "150 to 175": 2, "175 to 200": 1, "200 to 225": 1, "225 to 250": 1, "over 250": 4}, "percent_of_heat_by_branch": {"1": 25, "2": 31, "3": 24, "4": 5, "5": 4, "6": 1, "7 to 84": 10}, "modes_that_carry_the_most_heat": [{"branch": 3, "at": "q = (1/7, 0, 0)", "equivalent_wavevectors": 4, "frequency_cm-1": 63, "speed_km_per_s": 7.6, "lifetime_ps": 41, "percent_of_heat": 6.6}, {"branch": 3, "at": "q = (1/7, 0, 1/5)", "equivalent_wavevectors": 8, "frequency_cm-1": 81, "speed_km_per_s": 7.0, "lifetime_ps": 22, "percent_of_heat": 5.2}, {"branch": 2, "at": "q = (1/7, 0, 0)", "equivalent_wavevectors": 4, "frequency_cm-1": 31, "speed_km_per_s": 4.0, "lifetime_ps": 94, "percent_of_heat": 4.2}, {"branch": 2, "at": "q = (1/7, 0, 1/5)", "equivalent_wavevectors": 8, "frequency_cm-1": 41, "speed_km_per_s": 3.7, "lifetime_ps": 53, "percent_of_heat": 3.5}, {"branch": 2, "at": "q = (1/7, 1/7, 1/5)", "equivalent_wavevectors": 8, "frequency_cm-1": 60, "speed_km_per_s": 4.3, "lifetime_ps": 44, "percent_of_heat": 3.5}, {"branch": 2, "at": "q = (1/7, 1/7, 0)", "equivalent_wavevectors": 4, "frequency_cm-1": 53, "speed_km_per_s": 4.4, "lifetime_ps": 62, "percent_of_heat": 2.9}, {"branch": 3, "at": "q = (1/7, 1/7, 1/5)", "equivalent_wavevectors": 8, "frequency_cm-1": 95, "speed_km_per_s": 6.3, "lifetime_ps": 15, "percent_of_heat": 2.6}, {"branch": 3, "at": "q = (0, 0, 1/5)", "equivalent_wavevectors": 2, "frequency_cm-1": 52, "speed_km_per_s": 6.7, "lifetime_ps": 41, "percent_of_heat": 2.5}], "heat_capacity_weighted_anharmonic_linewidth_percent_of_frequency": 0.94, "cubic_forces_at_classical_thermal_displacements_percent_of_harmonic": 16, "four_phonon_percent_of_heat_carrying_phonons_scattering": 2, "tunnelling_percent_of_conductivity": 4}, "structure": {"cell": {"a": 6.028, "c": 8.674}, "sites": [["Mg", "4a", 0, 0.2456, 0], ["Mg", "4c", 0.2453, 0.2453, 0.375], ["Mo", "4b", 0.5, 0.2466, 0], ["O", "8d", 0.0225, 0.2581, 0.7582], ["O", "8d", 0.2546, 0.4842, 0.9939]], "relaxed_in": "r²SCAN+U (U = 2.7 eV on Mo)", "starting_structure": "a calculated one from the Alexandria database"}, "ground_state": {"method": "r²SCAN+U", "program": "dft", "energy_above_hull_meV_per_atom": 30, "magnetic_order": "antiferromagnetic"}, "notes_on_the_results": {"notes": ["The conductivity would be 2% higher without four-phonon scattering, and unchanged in the relaxation-time approximation.", "Our own correction for the longest sound waves, which phono3py's mesh samples poorly, gives 16% of the conductivity.", "Tunnelling isn't calculated again for the mean values without four-phonon scattering, with one isotope of each element and in grains, but is held at 0.53 W/(m K).", "By the fitted force constants, the lowest optical mode at Γ is 123 cm⁻¹, moving the atoms mostly perpendicular to c, with 78% of its kinetic energy on Mo and 14% on O; and the lowest mode of the waves that double the cell, at Z, is 73 cm⁻¹, moving the atoms mostly perpendicular to c, with 48% of its kinetic energy on Mo, 29% on O (15% on O1 and 14% on O2) and 23% on Mg (12% on Mg2 and 11% on Mg1).", "A separate calculation of its harmonic spectrum, by frozen waves, found no imaginary mode at its own wavevectors.", "The remaining notes are on the crystal's structure and ground state.", "A U works against bonds between atoms of Mo or W, and favours moments in their place: in our tests with r²SCAN, it removed the pairs of MoO₂'s measured structure, and took the real La₂Mo₂O₇ from 9 to 67 meV per atom above the hull. Here such atoms have moments and lie near enough to bond, so those moments, the structure and any gap may be false, and the crystal may seem more stable than it is."]}, "run_times": {"this_property": ["Drawing of randomly displaced supercells: 4 s on 4 vCPUs (Intel Xeon).", "r²SCAN+U single point, 16 runs (spin-polarised): from 85 s (168 atoms, 4 k-points) to 11 min (280 atoms, 4 k-points) on 16 vCPUs, summing to 73 min.", "r²SCAN+U single point, 13 runs (spin-polarised): from 6 s (168 atoms, 4 k-points) to 17 s (280 atoms, 2×2×2 k-mesh) on one H100 GPU, summing to 2.0 min.", "r²SCAN+U single point (280 atoms, 2×2×2 k-mesh, spin-polarised): 7.8 min on 32 vCPUs (AMD EPYC).", "PBEsol+U single point, 3 runs (56 atoms, spin-polarised): from 16 s (3×3×3 k-mesh) to 39 s (54 k-points) on 16 vCPUs (AMD EPYC), summing to 71 s.", "PBEsol+U search for the lowest filling of the orbitals (56 atoms, 4 k-points, spin-polarised, light settings): 1.8 min on 16 vCPUs (AMD EPYC).", "PBEsol+U relaxation (56 atoms, 3×3×3 k-mesh, spin-polarised, 6 steps): 32 s on 16 vCPUs (AMD EPYC).", "PBEsol+U single point with band energies, 3 runs (56 atoms, 54 k-points, spin-polarised): from 56 s (bands at 9 k-points) to 2.8 min (bands at 53 k-points) on 16 vCPUs (AMD EPYC), summing to 5.2 min.", "PBEsol+U DFPT permittivity and Born charges with their ground state (56 atoms, 36 k-points, 144-point k-mesh for the field's response in a reduced basis, spin-polarised): 13 min on 32 vCPUs (AMD EPYC).", "phono3py and FourPhonon, phonon Boltzmann transport with three-phonon scattering and randomly sampled four-phonon processes, after a fit of force constants to given forces (28 atoms, 245 three-phonon q-points): 4.3 min on 16 vCPUs (Intel Xeon).", "Together these used 34 vCPU-hours and 2.0 min of an H100."]}}